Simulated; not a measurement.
{"formula": "La2Rh5Zn12", "space_group": "R-3m", "property": "Bader charges", "method": {"name": "r²SCAN, with Bader's analysis of the density", "program": "our DFT code", "known_error": "In our tests on over 100 crystals, our DFT code's and VASP's mean charges of an element differed by 0.01 e in the median, and by about 0.3 e at most, in perchlorates, where our DFT code's match a calculation with all the electrons."}, "notes": ["Sites are numbered by element in the order of the structure's list, and are given only where an element's atoms differ by 0.05 e or more.", "A Bader charge is not an oxidation state: in a salt it's usually smaller, and in an alloy it also counts how the atoms share the space.", "Our own script averages the atoms' charges, and gives any maximum of the density on a bond between two like atoms of a non-metal or metalloid to those atoms.", "Electrons between the atoms, as in an electride, count as an atom's unless the density has a maximum there."], "values": {"mean_charges_e": {"La": 1.48, "Rh": -0.63, "Zn": 0.02}, "charges_of_unlike_sites_e": {"Rh1": -0.46, "Rh2": -0.74}, "mean_basin_volumes_Å3": {"La": 22.0, "Rh": 17.3, "Zn": 14.9}}, "structure": {"cell": {"a": 9.072, "c": 13.016}, "sites": [["La", "6c", 0, 0, 0.3251], ["Rh", "6c", 0, 0, 0.1], ["Rh", "9d", 0.5, 0, 0.5], ["Zn", "18f", 0.2834, 0, 0], ["Zn", "18h", 0.1646, 0.8354, 0.1777]], "relaxed_in": "r²SCAN", "starting_structure": "a calculated one from the Alexandria database"}, "ground_state": {"method": "r²SCAN", "program": "our DFT code", "energy_above_hull_meV_per_atom": 94, "magnetic_order": "none"}, "run_times": {"this_property": ["Our DFT code, r²SCAN single point with Bader charges (19 atoms, 400 k-points): 33 s on 16 vCPUs (Intel Xeon)."]}}